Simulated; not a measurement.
{"formula": "LaGaO3", "space_group": "R-3c", "property": "doping limits", "method": {"name": "r²SCAN supercells of the charged native defects, at one k-point, corrected for their size, and set against HSE06's band edges", "program": "VASP 6.6.1, with our DFT code for the band edges and the permittivity, and pydefect 0.10.1 for the correction", "known_error": "Where two crystals' limits differed by 0.75 eV or more, the one with the lower value had reached the higher measured carrier density in 26 of 26 p-type pairs, mostly against three oxides, and 36 of 47 n-type ones, and in wide gaps the limits can be too hopeful by 0.7 eV or more."}, "notes": ["The limits are from vacancies of La, Ga and O; interstitial La, Ga and O; the antisites O on La, O on Ga, La on O, Ga on O and Ga on La. Net charges are in brackets, with any spin. With its electrons paired, each is taken at its usual charges, or, if it has none, at growing charges of both signs, up to one that is too great for it, and beyond 4 only as far as its ions' full charges lead. Unpaired electrons are tried where one of those states has a level for them. A listed state needn't be the defect's stable one anywhere in the gap, and at a high charge may include carriers that the host traps beside it. The supercell has 60 atoms, and its images lie 9.5 Å apart. There, at one mean-value k-point, away from Γ, VASP relaxed 78 defect structures with PBEsol, and then, with r²SCAN, each defect's best at each charge that it held. A relaxation stops, often at its first step in the second functional, once it is predicted to gain under 4 meV more in the first or 8 meV in the second, and that gain is counted. One that runs out of steps may have up to 50 meV left. The size correction (after Kumagai and Oba) uses a static permittivity of 25 to 42 by axis.", "A limit is the Fermi level at which the first of these native defects costs nothing, and says nothing of whether a dopant dissolves or is shallow.", "The remaining notes are on the crystal's structure and ground state.", "The gap in r²SCAN is typically 20 to 30% too narrow, by our tests."], "caution": "Some of these results are doubtful; see the notes after them.", "values": {"host_band_gap_eV": 5.47, "p_type_limit_above_valence_band_eV": 1.13, "n_type_limit_below_conduction_band_eV": 1.25, "growth_for_these_limits": "the best for each doping"}, "structure": {"cell": {"a": 5.531, "c": 13.351}, "sites": [["La", "6a", 0, 0, 0.25], ["Ga", "6b", 0, 0, 0], ["O", "18e", 0.4389, 0, 0.25]], "relaxed_in": "r²SCAN", "starting_structure": "a calculated one from the Materials Project"}, "ground_state": {"method": "r²SCAN", "program": "our DFT code", "energy_above_hull_meV_per_atom": 0, "magnetic_order": "none"}, "notes_on_the_results": {"notes": ["Aligned by the mean electrostatic potential, HSE06's valence-band top lies 0.75 eV below r²SCAN's, and its conduction-band bottom 0.28 eV above r²SCAN's, whose gap is 4.44 eV with the supercell's settings. The chemical potentials are bounded by the crystal's competing phases, calculated in our DFT code with r²SCAN at 0 K, and by O₂ at 1000 K and 1 bar, with free energies from CODATA and the NIST-JANAF tables. Any lower form of its own formula is ignored.", "p-type limit: 1.13 eV, counted from the valence-band top into the gap. With the Fermi level there, the O vacancy (2+) costs nothing. This is in the growth that favours p-type doping most, with chemical potentials, counted from the elements at 0 K, of −7.68 eV for La, −3.84 eV for Ga and −1.10 eV for O, in equilibrium with O₂ gas at 1000 K and 1 bar and solid La₄Ga₂O₉ from the Materials Project.", "In that growth, with the Fermi level at the valence-band top, the formation energies, in the order in which the donors would pin it, are −2.27 eV for the O vacancy (2+), −1.52 eV for Ga on O (5+), 0.81 eV for interstitial Ga (3+), 1.53 eV for La on O (5+), 1.46 eV for Ga on O (4+, spin 1/2), 2.81 eV for Ga on O (3+), 1.12 eV for the O vacancy (+, spin 1/2), 5.13 eV for La on O (4+, spin 1/2), 4.81 eV for interstitial La (3+), 4.54 eV for interstitial Ga (2+, spin 1/2), 5.83 eV for O on Ga (2+, spin 1/2), 8.82 eV for La on O (3+, spin 1), 6.44 eV for Ga on O (2+, spin 1/2), 8.77 eV for interstitial La (2+, spin 1/2), 5.83 eV for O on Ga (+), 12.57 eV for La on O (2+, spin 1/2), 6.54 eV for O on La (+), 7.92 eV for interstitial Ga (+), 9.41 eV for Ga on O (+) and 17.60 eV for La on O (+). Around the O vacancy (2+), its 2 nearest Ga (at first 1.98 Å away) move about 0.15 Å outwards.", "n-type limit: 1.25 eV, counted from the conduction-band bottom into the gap. With the Fermi level there, the La vacancy (3−) costs nothing. This is in the growth that favours n-type doping most, with chemical potentials, counted from the elements at 0 K, of −3.83 eV for La, 0.00 eV for Ga and −3.66 eV for O, in equilibrium with elemental Ga and solid La₄Ga₂O₉ from the Materials Project.", "In that growth, with the Fermi level at the conduction-band bottom, the formation energies, in the order in which the acceptors would pin it, are −3.74 eV for the La vacancy (3−), −3.53 eV for the Ga vacancy (3−), −1.10 eV for Ga on La (2−), −2.68 eV for O on La (5−), 0.53 eV for interstitial O (2−), 1.91 eV for O on Ga (3−), 2.11 eV for O on La (3−), 1.49 eV for the La vacancy (2−, spin 1/2), 1.54 eV for the Ga vacancy (2−, spin 1/2), 1.21 eV for Ga on La (−, spin 1/2), 4.81 eV for Ga on O (3−), 4.66 eV for O on La (2−, spin 1/2), 5.18 eV for Ga on O (2−, spin 1/2), 5.58 eV for O on Ga (2−, spin 1/2), 3.32 eV for interstitial O (−, spin 1/2), 13.41 eV for La on O (3−), 6.12 eV for Ga on O (−), 13.42 eV for La on O (2−, spin 1/2), 8.94 eV for O on La (−), 9.50 eV for O on Ga (−) and 13.73 eV for La on O (−). For a lower form of interstitial O (2−), a lower form of O on La (5−), O on La (4−) and O on Ga (5−) there is only a rough estimate from PBEsol, by which each would pin the Fermi level later. Around the La vacancy (3−), its 9 nearest O (at first 2.43 to 2.76 Å away) move about 0.2 Å outwards.", "HSE06 often falls short in a gap this wide. DD-RSH-CAM, a hybrid whose exact exchange follows the crystal's screening in r²SCAN, puts the band edges 6.5 eV apart, by our DFT code and without spin–orbit coupling. In oxides that is often 0.5 eV or more too wide. With its edges in place of HSE06's, the same defects would give a p-type limit of 1.79 eV and an n-type limit of 1.61 eV. In our tests on four oxides and nitrides, published n-type limits lay within about 0.2 eV of DD-RSH-CAM's, and three p-type ones between the two hybrids'.", "O on La (3+), O on La (2+) and O on Ga (3+) are left out, since each doesn't hold that charge here, and takes electrons from the valence band or from distant atoms. Whether a defect holds a charge was tested only in PBEsol or r²SCAN, so a state that is left out might be held with the Fermi level between r²SCAN's band edge and HSE06's. A hole or an electron in a wide orbital that is made of a band's own states is taken to move with that band's edge from r²SCAN to HSE06. The formation energies above include that change, which is 0.75 eV for O on Ga (2+, spin 1/2), 0.75 eV for the La vacancy (2−, spin 1/2) and 0.75 eV for the Ga vacancy (2−, spin 1/2).", "Another form of this crystal is 1 meV per atom lower, so this one may be unstable to a distortion that this supercell can't hold."]}, "run_times": {"this_property": ["Our DFT code, r²SCAN single point (10 atoms, 80 k-points): 5 s on 4 vCPUs (AMD EPYC).", "Our DFT code, HSE06 single point with band energies (10 atoms, 50 k-points, bands at 1 k-point): 29 s on 16 vCPUs (AMD EPYC).", "Our DFT code, r²SCAN single point with band energies (10 atoms, 243 k-points, bands at 4 k-points): 6 s on 4 vCPUs (AMD EPYC).", "Our DFT code, r²SCAN DFPT Γ-point phonons, permittivity and Born charges with their ground state (10 atoms, 80 k-points, further k-points of its own for the field's response): 20 s on 16 vCPUs (AMD EPYC).", "pydefect, finite-size charge corrections, 122 runs: 1 to 3 s each on 4 vCPUs (AMD EPYC), summing to 4.7 min.", "Our DFT code, r²SCAN DFPT permittivity and Born charges with their ground state (10 atoms, 80 k-points, further k-points of its own for the field's response): 11 s on 4 vCPUs (AMD EPYC 9R45).", "Our DFT code, RPA@r²SCAN dielectric matrix at one q-point with its ground state (10 atoms, 4 k-points, 1,058 empty bands, 150 eV screening cutoff): 8 s on 16 vCPUs (AMD EPYC).", "Our DFT code, DD-RSH-CAM single point (10 atoms, 50 k-points): 18 s on 16 vCPUs (AMD EPYC).", "Our DFT code, DD-RSH-CAM's screened stand-in single point with band energies (10 atoms, 50 k-points, bands at 1 k-point): 22 s on 16 vCPUs (AMD EPYC).", "Its runs, timed or not, include those on the perfect crystal, and any on an element, but not those behind its hull of competing phases."]}}